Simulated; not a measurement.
{"formula": "Mg4Ag3Zn", "space_group": "R-3m", "property": "optical response and colour of a metal", "method": {"name": "r²SCAN", "program": "dft", "known_error": "In our tests on 21 metals, its reflectance near 633 nm missed the measured one by 4 percentage points in the median, but by 19 to 28 in copper, TiN and AuAl₂, and in an earlier test by 38 in VN."}, "notes": ["The spectrum is that of independent particles, without local fields or spin–orbit coupling. The free electrons' damping isn't calculated, but taken as 0.1 eV. The transitions between bands are smeared by 0.1 eV, and their lifetimes, which would smooth peaks and dips, are left out.", "A reflectance is a flat surface's at normal incidence, and the colour is that of its mirror reflection in daylight. They and ε are means over polarisations. The film is free-standing and has that mean ε, and the sunlight is AM1.5G. The sphere is far smaller than the wavelength, and a value for a range is a mean over photon energy.", "r²SCAN puts the filled d bands of Ag too high, so any transitions from them begin too low, in a true metal by some tenths of an eV.", "The lowest plasmon is taken as the first energy at which ε₁ rises through zero with an ε₂ under 2, or under 5 if that zero is sharp. The strongest peak of energy loss can lie far higher. Over 8 eV ε₁ often grazes zero, so the plasmon can be many eV wide, and another zero could have counted. Its energy hasn't been tested against measurement."], "structure": {"cell": {"a": 4.657, "c": 22.828}, "sites": [["Mg", "6c", 0, 0, 0.1252], ["Mg", "6c", 0, 0, 0.3753], ["Ag", "3a", 0, 0, 0], ["Ag", "6c", 0, 0, 0.2502], ["Zn", "3b", 0, 0, 0.5]], "relaxed_in": "r²SCAN", "starting_structure": "a calculated one from the Alexandria database"}, "values": {"unscreened_plasma_energy_of_free_electrons_eV": 8.09, "least_unscreened_plasma_energy_over_polarisations_eV": 7.96, "polarisation_of_plasmon_and_onset": "none, as they are those of the mean ε", "lowest_plasmon_eV": 8.96, "interband_onset_eV": null, "reflectance_percent": {"450 nm": 85, "550 nm": 85, "633 nm": 82, "650 nm": 81}, "permittivity_at_633_nm": {"ε1": -31, "ε2": 23}, "interband_ε2": {"0.5 eV": 37, "0.75 eV": 23, "1 eV": 17, "1.25 eV": 17, "1.5 eV": 29, "2 eV": 20, "3 eV": 3.4, "5 eV": 2.0}, "plasmonic_quality_−ε1/ε2_at_633_nm": 1.3, "colour_CIELAB": {"L*": 94, "a*": -1, "b*": -1, "C*": 1}, "sunlight_absorbed_by_an_opaque_piece_percent": 18, "daylight_through_a_10_nm_film_percent": 19, "width_of_hyperbolic_range_eV": 0.0, "absorption_of_a_small_sphere_in_water_um2_per_um3": {"400 to 700 nm": 7.9, "700 to 1350 nm": 3.1}, "mean_interband_ε2_from_800_to_2500_nm": 22}, "ground_state": {"method": "r²SCAN", "program": "dft", "energy_above_hull_meV_per_atom": 16, "magnetic_order": "none"}, "notes_on_the_results": {"notes": ["The free electrons' plasma energy is 8.09 eV (8.2 across c and 8.0 along c). With the transitions between bands, the lowest plasmon lies at 8.96 eV, where the mean ε₁ rises through zero and ε₂, with the free electrons' part, is 1.0.", "Up to 8 eV, the mean ε₂ of the transitions between bands has a local peak of 35 at 1.7 eV. It is already over 1 at 0.3 eV, the lowest energy that is looked at, so no onset is given. A clear window, in which it stays under 1 just above the plasmon, is looked for only where the plasmon lies under 5 eV.", "Between 0.5 and 5 eV, a small sphere of it in water absorbs with its most prominent peak at 1.47 eV, where its cross-section for each volume is 4.8 μm² per μm³ and ε is −14 + 23i for the polarisation that absorbs most. By 5 eV that cross-section has risen further, to 248. The sphere's plasmon needs ε₁ near −3.5 and a small ε₂."]}, "run_times": {"this_property": ["r²SCAN single point with independent-particle optics (8 atoms, 500 k-points, 43 empty bands, k·p interpolation between the k-points): 15 min on 4 vCPUs (AMD EPYC)."]}}